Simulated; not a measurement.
{"subject": "A step of wet etching: the Si–Ge bond of SiH(GeH₃)₂–GeH₃, attacked in water by NH₂O⁻, with 3 further water molecules", "context": "The cluster is a free molecule that stands for one site of SiGe, with no lattice to hold it. The etchant is met in alkalis with hydroxylamine. Clusters and etchants are crossed systematically, so this needn't be a workable etch, and one step's rate isn't a film's etch rate.", "cluster_smiles": "[GeH3][SiH:1]([GeH3])[GeH3:2]", "etchant_smiles": "[O-:3]N", "numbered_atoms": "1 is the centre, 2 leaves it, and 3 or an atom like it attacks. Protons on N, O, S and halogens are free to move, so the names are of the starting forms.", "total_charge": -1, "method": {"search": "A learned potential (OrbMol-v2), with a correction for the solvent that we fitted to DFT, searched at random for the complexes, intermediates and saddles, with protons passing directly or by way of the other molecules. It kept only paths on which the named etchant breaks the named bond, though a water may bind the centre too, and which leave the cluster's other bonds whole. So an attack by another of the molecules, on another bond or on a capping group may be faster. Most of that search ran on a quicker network that we taught to copy the potential, which then refined the lowest. All structures are closed shells, so no path by way of radicals, or of the solid's own electrons and holes, was searched.", "structures_and_vibrations": "B3LYP-D4 in PySCF, in a C-PCM continuum of water with SMD's radii (but at least 2 Å for metals), then converged the lowest candidates, followed each saddle downhill to both its ends by relaxations in short steps, and gave the vibrations, by differences of its forces. Its basis is def2-SVP on H to F, and def2-TZVP on heavier atoms without the main groups' f functions, with diffuse functions on N, chalcogens and halogens. Every structure, vibration and energy here is from DFT or beyond. ", "energies": "Final energies are single points by PySCF, in the def2-TZVPD basis with density fitting, in SMD's continuum of water at 25 °C, with SMD18's radii for Br and I and at least 2 Å for each metal. Elements past Kr have def2's scalar-relativistic core potentials, and there is no other relativity, no spin–orbit coupling and no counterpoise correction. The second continuum is C-PCM, with 1.2 times the van der Waals radii (1.32 Å for H, and at least 2.4 Å for metals) and no surface tensions. The values in a vacuum are on the same structures. There most ions with two or more negative charges don't bind their last electrons, which only the basis holds in. CCSD(T) is a composite estimate of its basis limit in a vacuum, with ωB97M-V's solvation energy added: Hartree–Fock in quadruple zeta, MP2's correlation extrapolated from triple and quadruple zeta (both by PySCF), and Psi4's DLPNO-CCSD(T) less its local MP2 in triple zeta, with its normal cut-offs, but for a tight one on pairs and looser ones on triples. The bases are jun-cc-pV(n+d)Z for H, B to F and Al to Cl, cc-pwCVnZ for the d block, and aug-cc-pwCVnZ less its highest diffuse shell for the heavier p block, with core potentials from Cu on. The d block's outer cores and the heavier p block's d shells are correlated, and other cores are frozen. On 14 small reactions of ours, the local approximation was 0.014 eV (0.6% of their mean size) from canonical CCSD(T) on average, and at most 0.04 eV (3%), and bound every complex a little too weakly.", "charges_and_bond_orders": "Charges, Wiberg's bond orders (both in intrinsic atomic orbitals) and frontier levels are ωB97M-V's in SMD. Atoms are numbered by their lines in that point's own structure, and angles are in degrees.", "free_energies": "A free energy adds to each method's energy the zero-point and thermal terms of a rigid rotor and harmonic oscillator, with Grimme's free-rotor entropy for soft modes, at 1 mol/L. Each state is the lowest arrangement that was found for it, with no symmetry number or entropy of conformers, so values are for one bond. Changes of conformer and of hydrogen bonds, the moves of protons away from an intermediate's centre or within the reactants' and products' complexes, and a metal's uptake of water are all taken to be fast.", "barriers_and_rates": "The barrier is the largest rise in free energy along the path, from the separate reactants, their complex, or any intermediate that is reached before that rise's top. B3LYP-D4, with estimated thermal terms, judges which minima off the path are so reached. But where such a minimum seemed deep enough to raise the barrier, and its way in lay within about 30 kJ/mol of that top, ωB97M-V at 25 °C settles it for all methods. Every method's barrier is along the path that is lowest by ωB97M-V, which needn't be its own lowest. Rates are Eyring's, with no tunnelling or recrossing. The continuum is that of pure water at 25 °C at every temperature, which is a rough stand-in for a hot or concentrated bath, and its own entropy is counted in the energy. Bringing molecules together costs a gas's entropy here, so a barrier from the separate reactants probably grows too fast with temperature, by roughly 15 kJ/mol in 100 K, and these rates give no reliable activation energy."}, "known_errors": "These calculations missed their check against measurements, in every method. On 31 measured rates of molecules in water, ωB97M-V's barriers are 13 kJ/mol (17%) off on average, which is over a hundredfold in rate. It orders 49 of 53 clearly different pairs of molecules' rates rightly, but its differences are about as far off as the measured ones are large. Against 19 etch rates of Si, Ge and their compounds, each taken as one site's barrier, it's 27 kJ/mol (30%) off, and orders only 16 of 21 clear pairs rightly, so it doesn't predict selectivities. Its 22 activation energies are 30 kJ/mol (51%) too low on average. No molecule tested an oxidation, fluoride's attack on Si, or any bond of Si or Ge but Si–O, and nothing tested HfO₂, ZrO₂, a low-k film or any III–V compound but AlN. For bonds of Ge, ωB97M-V rightly makes SiGe slower than Si in TMAH, but with a barrier 40 kJ/mol (46%) too high. That of Ge in H₂O₂ is 57 (83%) too high, which wrongly makes it slower than Si there, though it really etches far faster. In our own tests, three new searches in place of the one, with an earlier and less thorough way of following them up, moved 102 barriers by 4 kJ/mol (6%) on average, 13 of them by over 10, and by at most 26. Converging and vibrating the structures again in a triple-zeta basis on every atom moved 21 smaller cases' barriers by 1.2 kJ/mol (1.4%) on average, and by at most 4. The forces leave out the grid's response. Adding it, on a finer grid, moved 34 structures' free energies by 0.3 kJ/mol on average (0.4% of a typical barrier), and by at most 3.", "separate_reactants": {"about": "The zero of every level is the cluster alone at 1 mol/L, and the etchant together with its waters at 1 mol/L, each in the continuum. The etchant's waters are arranged as in a further search, for forms with fewer hydrogen bonds, whose softer vibrations lower the free energy. ", "cluster": {"centre": "Si2", "centre's_charge": 0.14, "centre's_neighbours": [{"atoms": "Si2–Ge4", "group": "GeH₃, which leaves", "length_ang": 2.39, "bond_order": 0.99, "charge": 0.24}, {"atoms": "Si2–Ge1", "group": "GeH₃", "length_ang": 2.39, "bond_order": 0.99, "charge": 0.24, "angle_from_the_leaving_atom": 110}, {"atoms": "Si2–Ge3", "group": "GeH₃", "length_ang": 2.391, "bond_order": 0.99, "charge": 0.24, "angle_from_the_leaving_atom": 110}, {"atoms": "Si2–H8", "group": "H", "length_ang": 1.49, "bond_order": 0.96, "charge": -0.1, "angle_from_the_leaving_atom": 109}], "highest_filled_eV": -9.488, "lowest_empty_eV": 1.269}, "etchant_with_its_waters": {"molecules": "H₂NO⁻ + 3 H₂O", "highest_filled_eV": -8.154, "imaginary_modes_counted_as_real_per_cm": ["20i"]}}, "mechanism": "associative: the centre takes a new group, and the bond breaks afterwards", "lowest_path_found": [{"point": "the reactants' complex", "molecules": "Ge₃SiH₁₀ + H₂NO⁻ + 3 H₂O", "free_energy_at_25_C_kJ_per_mol": {"ωB97M-V": 34.5, "PBE0-D3(BJ)": 33.8, "r²SCAN-D4": 33.6, "LC-ωPBE-D3(BJ)": 35.5, "ωB97M-V in C-PCM": 51.1}, "energy_without_thermal_terms_by_ωB97M-V_kJ_per_mol": -33.1, "centre": "Si2", "centre's_charge": 0.13, "centre's_neighbours": [{"atoms": "Si2–Ge4", "group": "GeH₃, which leaves", "length_ang": 2.393, "bond_order": 0.99, "charge": 0.24}, {"atoms": "Si2–Ge1", "group": "GeH₃", "length_ang": 2.392, "bond_order": 0.99, "charge": 0.24, "angle_from_the_leaving_atom": 112}, {"atoms": "Si2–Ge3", "group": "GeH₃", "length_ang": 2.395, "bond_order": 0.99, "charge": 0.24, "angle_from_the_leaving_atom": 110}, {"atoms": "Si2–H13", "group": "H", "length_ang": 1.492, "bond_order": 0.95, "charge": -0.1, "angle_from_the_leaving_atom": 107}]}, {"point": "held point 1", "what": "No lower saddle was found for this part, in which Si2–O5 forms. In its place this is the structure relaxed with Si2–O5 held apart, from which DFT falls to the bonded side when it's let go.", "force_left_on_that_bond_eV_per_ang": 0.06, "free_energy_at_25_C_kJ_per_mol": {"ωB97M-V": 40.2, "PBE0-D3(BJ)": 41.4, "r²SCAN-D4": 38.5, "LC-ωPBE-D3(BJ)": 42.6, "ωB97M-V in C-PCM": 43.7}, "energy_without_thermal_terms_by_ωB97M-V_kJ_per_mol": -21.1, "centre": "Si2", "centre's_charge": 0.15, "centre's_neighbours": [{"atoms": "Si2–Ge4", "group": "GeH₃, which leaves", "length_ang": 2.392, "bond_order": 0.99, "charge": 0.24}, {"atoms": "Si2–Ge1", "group": "GeH₃", "length_ang": 2.391, "bond_order": 0.99, "charge": 0.23, "angle_from_the_leaving_atom": 110}, {"atoms": "Si2–Ge3", "group": "GeH₃", "length_ang": 2.391, "bond_order": 0.99, "charge": 0.25, "angle_from_the_leaving_atom": 111}, {"atoms": "Si2–O5", "group": "O(N)", "length_ang": 3.368, "bond_order": 0, "charge": -0.68, "hydrogen_bonds_accepted": 2, "angle_from_the_leaving_atom": 72}, {"atoms": "Si2–H13", "group": "H", "length_ang": 1.489, "bond_order": 0.96, "charge": -0.1, "angle_from_the_leaving_atom": 109}]}, {"point": "intermediate 1", "what": "an adduct", "molecules": "Ge₃SiH₁₂NO⁻ + 3 H₂O", "free_energy_at_25_C_kJ_per_mol": {"ωB97M-V": 11.5, "PBE0-D3(BJ)": 17.1, "r²SCAN-D4": 13.1, "LC-ωPBE-D3(BJ)": 24.8, "ωB97M-V in C-PCM": 5.3}, "energy_without_thermal_terms_by_ωB97M-V_kJ_per_mol": -55.9, "centre": "Si2", "centre's_charge": 0.46, "centre's_neighbours": [{"atoms": "Si2–Ge4", "group": "GeH₃, which leaves", "length_ang": 2.399, "bond_order": 0.94, "charge": 0.17}, {"atoms": "Si2–Ge1", "group": "GeH₃", "length_ang": 2.573, "bond_order": 0.7, "charge": -0.02, "angle_from_the_leaving_atom": 90}, {"atoms": "Si2–Ge3", "group": "GeH₃", "length_ang": 2.402, "bond_order": 0.93, "charge": 0.18, "angle_from_the_leaving_atom": 117}, {"atoms": "Si2–O5", "group": "O(N)", "length_ang": 1.881, "bond_order": 0.39, "charge": -0.61, "hydrogen_bonds_accepted": 2, "angle_from_the_leaving_atom": 95}, {"atoms": "Si2–H13", "group": "H", "length_ang": 1.499, "bond_order": 0.88, "charge": -0.16, "angle_from_the_leaving_atom": 118}]}, {"point": "held point 2", "what": "No lower saddle was found for this part, in which Si2–Ge4 breaks. In its place this is the structure relaxed with Si2–Ge4 held apart, from which DFT falls to the bonded side when it's let go.", "force_left_on_that_bond_eV_per_ang": 0.13, "free_energy_at_25_C_kJ_per_mol": {"ωB97M-V": 39.7, "PBE0-D3(BJ)": 57.2, "r²SCAN-D4": 53.9, "LC-ωPBE-D3(BJ)": 65.7, "ωB97M-V in C-PCM": 34.4}, "energy_without_thermal_terms_by_ωB97M-V_kJ_per_mol": -23.6, "centre": "Si2", "centre's_charge": 0.66, "centre's_neighbours": [{"atoms": "Si2–Ge4", "group": "GeH₃, which leaves", "length_ang": 3.906, "bond_order": 0.06, "charge": -0.41}, {"atoms": "Si2–Ge1", "group": "GeH₃", "length_ang": 2.399, "bond_order": 0.96, "charge": 0.2, "angle_from_the_leaving_atom": 73}, {"atoms": "Si2–Ge3", "group": "GeH₃", "length_ang": 2.394, "bond_order": 0.98, "charge": 0.22, "angle_from_the_leaving_atom": 75}, {"atoms": "Si2–O5", "group": "O(N)", "length_ang": 1.712, "bond_order": 0.68, "charge": -0.62, "hydrogen_bonds_accepted": 1, "angle_from_the_leaving_atom": 177}, {"atoms": "Si2–H13", "group": "H", "length_ang": 1.484, "bond_order": 0.92, "charge": -0.14, "angle_from_the_leaving_atom": 74}]}, {"point": "intermediate 2", "what": "an intermediate with the bond broken and a new group on the centre", "molecules": "Ge₂SiH₉NO + GeH₃⁻ + 3 H₂O", "free_energy_at_25_C_kJ_per_mol": {"ωB97M-V": 25.4, "PBE0-D3(BJ)": 39.0, "r²SCAN-D4": 37.7, "LC-ωPBE-D3(BJ)": 48.1, "ωB97M-V in C-PCM": 17.7}, "energy_without_thermal_terms_by_ωB97M-V_kJ_per_mol": -42.5, "centre": "Si2", "centre's_charge": 0.67, "centre's_neighbours": [{"atoms": "Si2–Ge4", "group": "GeH₃, which leaves", "length_ang": 3.157, "bond_order": 0.22, "charge": -0.33}, {"atoms": "Si2–Ge1", "group": "GeH₃", "length_ang": 2.389, "bond_order": 0.96, "charge": 0.18, "angle_from_the_leaving_atom": 82}, {"atoms": "Si2–Ge3", "group": "GeH₃", "length_ang": 2.389, "bond_order": 0.96, "charge": 0.18, "angle_from_the_leaving_atom": 83}, {"atoms": "Si2–O5", "group": "O(N)", "length_ang": 1.729, "bond_order": 0.61, "charge": -0.66, "hydrogen_bonds_accepted": 0, "angle_from_the_leaving_atom": 164}, {"atoms": "Si2–H13", "group": "H", "length_ang": 1.483, "bond_order": 0.91, "charge": -0.13, "angle_from_the_leaving_atom": 68}]}, {"point": "saddle 1", "what": "Between the two ends of its descents, H27 moves from O9 to Ge4.", "unstable_mode_per_cm": "1295i", "that_mode_mostly_changes": ["O9–H27", "Ge4–H27"], "free_energy_at_25_C_kJ_per_mol": {"ωB97M-V": 69.3, "PBE0-D3(BJ)": 78.6, "r²SCAN-D4": 67.6, "LC-ωPBE-D3(BJ)": 86.1, "ωB97M-V in C-PCM": 61.8}, "energy_without_thermal_terms_by_ωB97M-V_kJ_per_mol": 16.4, "centre": "Si2", "centre's_charge": 0.73, "centre's_neighbours": [{"atoms": "Si2–Ge4", "group": "GeH₄, which leaves", "length_ang": 4.679, "bond_order": 0, "charge": -0.03}, {"atoms": "Si2–Ge1", "group": "GeH₃", "length_ang": 2.396, "bond_order": 0.96, "charge": 0.19, "angle_from_the_leaving_atom": 63}, {"atoms": "Si2–Ge3", "group": "GeH₃", "length_ang": 2.391, "bond_order": 0.97, "charge": 0.21, "angle_from_the_leaving_atom": 63}, {"atoms": "Si2–O5", "group": "O(N)", "length_ang": 1.687, "bond_order": 0.7, "charge": -0.63, "hydrogen_bonds_accepted": 1, "angle_from_the_leaving_atom": 93}, {"atoms": "Si2–H13", "group": "H", "length_ang": 1.491, "bond_order": 0.91, "charge": -0.15, "angle_from_the_leaving_atom": 159}], "other_changing_bonds": [{"atoms": "Ge4–H27", "length_ang": 1.756, "bond_order": 0.67}, {"atoms": "O9–H27", "length_ang": 1.368, "bond_order": 0.3}]}, {"point": "the products' complex", "molecules": "Ge₂SiH₁₀NO₂⁻ + GeH₄ + 2 H₂O", "free_energy_at_25_C_kJ_per_mol": {"ωB97M-V": -39.4, "PBE0-D3(BJ)": -13.5, "r²SCAN-D4": -28.6, "LC-ωPBE-D3(BJ)": -16.3, "ωB97M-V in C-PCM": -43.0}, "energy_without_thermal_terms_by_ωB97M-V_kJ_per_mol": -105.4, "centre": "Si2", "centre's_charge": 1.04, "centre's_neighbours": [{"atoms": "Si2–Ge4", "group": "GeH₄, which leaves", "length_ang": 4.757, "bond_order": 0, "charge": 0.38}, {"atoms": "Si2–Ge1", "group": "GeH₃", "length_ang": 2.689, "bond_order": 0.58, "charge": -0.13}, {"atoms": "Si2–Ge3", "group": "GeH₃", "length_ang": 2.404, "bond_order": 0.89, "charge": 0.1}, {"atoms": "Si2–O5", "group": "O(N)", "length_ang": 1.766, "bond_order": 0.53, "charge": -0.68, "hydrogen_bonds_accepted": 0}, {"atoms": "Si2–O7", "group": "OH", "length_ang": 1.702, "bond_order": 0.67, "charge": -0.87, "hydrogen_bonds_accepted": 1}, {"atoms": "Si2–H13", "group": "H", "length_ang": 1.491, "bond_order": 0.85, "charge": -0.2}]}], "barrier": {"at_25_C_kJ_per_mol": {"ωB97M-V": 69.3, "PBE0-D3(BJ)": 78.6, "r²SCAN-D4": 67.6, "LC-ωPBE-D3(BJ)": 86.1, "ωB97M-V in C-PCM": 61.8}, "range_over_the_methods_kJ_per_mol": 24.3, "that_range_as_percent_of_ωB97M-V's_barrier": 35, "by_ωB97M-V_it_runs": "from the separate reactants to saddle 1", "its_parts_by_ωB97M-V_kJ_per_mol": {"energy_in_a_vacuum": -52.5, "the_continuum": 68.9, "zero_point_energy": -5.3, "thermal_enthalpy": -1.4, "minus_T_times_entropy": 59.6}, "the_same_rise_by_the_structures'_B3LYP-D4_kJ_per_mol": 79.0}, "rates": [{"celsius": 25, "barrier_by_ωB97M-V_kJ_per_mol": 69.3, "log10_of_the_rate_per_second_with_1_mol_per_L_of_etchant": {"ωB97M-V": 0.7, "PBE0-D3(BJ)": -1.0, "r²SCAN-D4": 0.9, "LC-ωPBE-D3(BJ)": -2.3, "ωB97M-V in C-PCM": 2.0}, "log10_of_the_dilute_rate_constant_from_the_separate_reactants_by_ωB97M-V_L_per_mol_s": 0.7}, {"celsius": 80, "barrier_by_ωB97M-V_kJ_per_mol": 79.9, "log10_of_the_rate_per_second_with_1_mol_per_L_of_etchant": {"ωB97M-V": 1.0, "PBE0-D3(BJ)": -0.3, "r²SCAN-D4": 1.3, "LC-ωPBE-D3(BJ)": -1.4, "ωB97M-V in C-PCM": 2.2}}], "other_minima": [{"point": "intermediate 3", "what": "an adduct", "molecules": "Ge₃SiH₁₁O⁻ + H₃NO + 2 H₂O", "free_energy_at_25_C_kJ_per_mol": {"ωB97M-V": 31.0, "PBE0-D3(BJ)": 36.1, "r²SCAN-D4": 35.3, "LC-ωPBE-D3(BJ)": 45.1, "ωB97M-V in C-PCM": 16.9}, "energy_without_thermal_terms_by_ωB97M-V_kJ_per_mol": -41.9, "centre": "Si2", "centre's_charge": 0.52, "centre's_neighbours": [{"atoms": "Si2–Ge4", "group": "GeH₃, which leaves", "length_ang": 2.392, "bond_order": 0.95, "charge": 0.18}, {"atoms": "Si2–Ge1", "group": "GeH₃", "length_ang": 2.394, "bond_order": 0.95, "charge": 0.18, "angle_from_the_leaving_atom": 117}, {"atoms": "Si2–Ge3", "group": "GeH₃", "length_ang": 2.67, "bond_order": 0.61, "charge": -0.09, "angle_from_the_leaving_atom": 87}, {"atoms": "Si2–O7", "group": "OH", "length_ang": 1.837, "bond_order": 0.43, "charge": -0.87, "hydrogen_bonds_accepted": 2, "angle_from_the_leaving_atom": 92}, {"atoms": "Si2–H13", "group": "H", "length_ang": 1.492, "bond_order": 0.89, "charge": -0.15, "angle_from_the_leaving_atom": 122}]}], "net_reaction": {"about": "That bond's reaction with the neutral reagent, between separate molecules in the continuum with no explicit water, each at 1 mol/L but for water, which is pure. Against eight measured equilibria, ωB97M-V's net reactions are 28 kJ/mol (109%) too favourable for the four in which HF replaces a borate's OH, and 6 (47%) off on average for the rest.", "smiles": "NO + [GeH3][SiH]([GeH3])[GeH3] >> NO[SiH]([GeH3])[GeH3] + [GeH4]", "free_energy_at_25_C_kJ_per_mol": {"ωB97M-V": -42.5, "PBE0-D3(BJ)": -23.8, "r²SCAN-D4": -38.0, "LC-ωPBE-D3(BJ)": -31.5, "CCSD(T)": -38.1, "ωB97M-V in C-PCM": -44.0}, "energy_without_thermal_terms_by_ωB97M-V_kJ_per_mol": -35.2}, "other_saddles_or_held_points": {"about": "These are the structures' own B3LYP-D4 energies, with no thermal terms, above the reactants' complex. None is on the paths above.", "list": [{"between": ["the reactants' complex", "intermediate 3"], "is_a_saddle": true, "energy_kJ_per_mol": 18.0, "changing_bonds_ang": ["Si–O 2.40"]}, {"between": ["intermediate 3", "a side reaction's product"], "is_a_saddle": true, "energy_kJ_per_mol": 23.4, "changing_bonds_ang": ["Si–Ge 2.99"]}]}, "starts_in_the_search": 9190, "series": ["Si–GeH₃, with H or GeH₃ on the centre, in which what changes is the number of GeH₃ groups on the centre", "SiH–GeH₃, with SiH₃ or GeH₃ on the centre, in which what changes is the number of GeH₃ groups on the centre", "MH with three M′H₃ groups, one of which leaves, in which what changes is the elements M and M′", "SiH(GeH₃)₂–GeH₃ with each etchant"], "structures_ang": {"the separate cluster": ["Ge -1.909 -0.690 0.993", "Si -0.333 0.466 -0.381", "Ge 1.278 1.575 0.994", "Ge 0.770 -1.084 -1.828", "H -2.629 0.277 1.957", "H -1.181 -1.755 1.840", "H -2.979 -1.405 0.141", "H -1.051 1.481 -1.202", "H 0.602 2.580 1.951", "H 2.040 0.540 1.848", "H 2.310 2.343 0.141", "H 1.814 -0.373 -2.716", "H 1.503 -2.151 -0.988", "H -0.236 -1.806 -2.750"], "the reactants' complex": ["Ge -0.040 2.876 0.105", "Si -1.874 1.341 0.065", "Ge -1.808 -0.094 -1.851", "Ge -2.019 0.043 2.070", "O 1.468 -0.681 0.311", "N 1.221 -2.079 0.458", "O 1.689 -2.964 -2.084", "O 2.052 -0.100 -2.120", "O 1.803 0.463 2.588", "H 0.058 3.564 1.484", "H -0.270 3.976 -0.956", "H 1.309 2.202 -0.196", "H -3.113 2.168 -0.023", "H -0.996 0.545 -3.000", "H -1.165 -1.450 -1.507", "H -3.236 -0.362 -2.375", "H -1.396 0.795 3.267", "H -3.495 -0.259 2.415", "H -1.287 -1.306 1.925", "H 0.273 -2.187 0.840", "H 1.842 -2.429 1.197", "H 1.486 -2.766 -1.115", "H 1.867 -2.064 -2.421", "H 1.268 0.324 -2.498", "H 1.795 -0.322 -1.147", "H 1.636 0.012 1.680", "H 0.932 0.755 2.890"], "held point 1": ["Ge -0.034 -4.459 0.114", "Si -0.107 -2.069 0.098", "Ge 0.565 -1.262 -2.050", "Ge 1.318 -1.212 1.816", "O -0.246 1.294 -0.011", "N -1.349 1.428 0.889", "O 1.690 2.680 0.973", "O -0.644 2.811 -2.042", "O -2.197 3.909 0.152", "H 1.409 -4.949 -0.138", "H -0.493 -5.041 1.470", "H -0.931 -5.070 -0.987", "H -1.509 -1.650 0.370", "H 1.080 -2.423 -2.936", "H 1.708 -0.234 -1.934", "H -0.611 -0.602 -2.799", "H 1.839 -2.350 2.726", "H 0.581 -0.203 2.721", "H 2.551 -0.511 1.208", "H -0.992 1.247 1.835", "H -1.983 0.641 0.705", "H 1.431 3.604 0.850", "H 0.914 2.136 0.582", "H -0.479 2.191 -1.233", "H 0.210 3.235 -2.210", "H -1.748 3.853 -0.713", "H -1.974 3.006 0.544"], "intermediate 1": ["Ge 1.170 -3.542 0.260", "Si 0.183 -1.167 0.191", "Ge 0.992 -0.889 -2.053", "Ge 1.646 -0.501 1.972", "O -0.660 0.509 0.050", "N -1.559 0.871 1.096", "O -2.856 3.142 0.209", "O -2.075 1.563 -2.084", "O 0.948 2.683 -0.260", "H 2.726 -3.743 0.236", "H 0.763 -4.355 1.541", "H 0.713 -4.515 -0.886", "H -1.138 -1.772 0.560", "H 2.488 -1.286 -2.106", "H 0.881 0.522 -2.684", "H 0.263 -1.858 -3.018", "H 1.618 -1.481 3.172", "H 1.374 0.913 2.553", "H 3.108 -0.492 1.463", "H -1.011 0.953 1.961", "H -2.192 0.074 1.239", "H -2.383 2.351 0.606", "H -2.229 3.875 0.294", "H -2.488 2.243 -1.517", "H -1.509 1.081 -1.437", "H 0.852 2.941 -1.188", "H 0.375 1.880 -0.170"], "held point 2": ["Ge -2.485 -0.637 1.580", "Si -0.217 -0.160 0.964", "Ge 0.776 -1.853 -0.406", "Ge -2.311 -0.120 -2.333", "O 0.769 -0.191 2.363", "N 0.463 0.715 3.441", "O 2.962 1.025 -1.203", "O 3.378 0.657 1.544", "O 0.525 1.853 -2.212", "H -3.400 0.595 1.435", "H -3.060 -1.774 0.713", "H -2.539 -1.098 3.055", "H -0.103 1.223 0.437", "H -0.226 -3.006 -0.613", "H 2.015 -2.424 0.322", "H 1.222 -1.340 -1.785", "H -2.545 0.096 -3.904", "H -2.551 -1.699 -2.381", "H -3.816 0.234 -1.922", "H -0.462 0.445 3.795", "H 0.356 1.649 3.028", "H 2.072 1.293 -1.539", "H 3.097 0.138 -1.569", "H 3.205 0.808 0.588", "H 2.534 0.306 1.890", "H -0.257 1.250 -2.121", "H 0.595 2.013 -3.166"], "intermediate 2": ["Ge 0.927 1.653 -0.828", "Si 1.566 -0.434 0.141", "Ge -0.081 -1.928 1.016", "Ge 0.575 -1.547 -2.643", "O 2.527 0.010 1.508", "N 1.781 0.722 2.508", "O -2.516 -0.352 -1.542", "O -1.029 1.229 2.779", "O -2.794 1.372 0.600", "H 1.729 1.895 -2.128", "H 1.280 2.828 0.126", "H -0.565 1.786 -1.173", "H 2.644 -1.122 -0.610", "H 0.082 -2.065 2.554", "H 0.098 -3.347 0.430", "H -1.533 -1.493 0.756", "H 1.707 -0.954 -3.595", "H -0.489 -1.824 -3.804", "H 1.156 -3.030 -2.588", "H 1.973 0.228 3.384", "H 2.244 1.632 2.594", "H -2.728 0.093 -2.377", "H -1.579 -0.628 -1.648", "H -1.547 1.226 1.946", "H -0.096 1.023 2.534", "H -2.662 2.259 0.231", "H -2.670 0.767 -0.171"], "saddle 1": ["Ge -0.281 2.057 -1.520", "Si -0.806 -0.242 -1.946", "Ge 1.063 -1.726 -2.097", "Ge 2.794 0.622 0.915", "O -1.734 -0.901 -0.701", "N -2.911 -0.102 -0.414", "O -0.829 -2.479 1.436", "O -1.777 1.220 2.094", "O 0.318 -0.332 2.563", "H -1.493 2.959 -1.842", "H 0.888 2.503 -2.423", "H 0.120 2.300 -0.053", "H -1.592 -0.299 -3.211", "H 1.693 -1.990 -0.719", "H 0.613 -3.078 -2.694", "H 2.135 -1.125 -3.027", "H 4.080 -0.279 0.972", "H 2.615 0.795 -0.632", "H 3.393 2.021 1.308", "H -3.656 -0.795 -0.301", "H -2.721 0.285 0.522", "H -1.181 -2.026 0.643", "H -0.373 -1.738 1.925", "H -0.972 0.653 2.299", "H -1.425 1.958 1.574", "H 0.629 -0.343 3.482", "H 1.408 0.082 1.847"], "the products' complex": ["Ge 0.879 1.330 -2.526", "Si 1.746 0.171 -0.259", "Ge 0.824 2.064 0.901", "Ge -2.824 -0.346 -1.472", "O 2.492 -0.597 1.145", "N 1.613 -0.973 2.212", "O 0.825 -1.212 -0.625", "O -1.125 -0.576 2.561", "O -0.992 -2.799 0.804", "H 1.829 2.499 -2.996", "H 0.832 0.466 -3.849", "H -0.520 2.051 -2.633", "H 3.106 0.330 -0.852", "H 1.177 2.206 2.409", "H -0.721 2.136 0.817", "H 1.331 3.365 0.222", "H -3.545 0.717 -2.321", "H -3.834 -1.426 -1.044", "H -1.713 -0.994 -2.316", "H 1.606 -1.998 2.220", "H -0.140 -0.591 2.393", "H -2.215 0.315 -0.228", "H 0.256 -1.108 -1.402", "H -1.464 0.128 1.986", "H -1.229 -2.135 1.485", "H -0.296 -2.326 0.298", "H 2.102 -0.698 3.070"], "intermediate 3": ["Ge -0.982 2.534 1.400", "Si 0.646 0.934 0.680", "Ge 2.166 3.011 -0.029", "Ge 0.626 0.307 -1.629", "O 1.226 -2.690 0.476", "N 0.546 -3.491 -0.491", "O -0.286 -0.571 1.170", "O -2.768 -0.659 0.085", "O -2.266 -3.318 -0.706", "H -1.573 3.275 0.175", "H -2.188 1.946 2.182", "H -0.366 3.630 2.306", "H 1.792 0.620 1.582", "H 1.631 4.217 -0.895", "H 3.493 2.679 -0.817", "H 2.770 3.798 1.199", "H 0.183 1.514 -2.493", "H 2.050 -0.066 -2.114", "H -0.292 -0.881 -2.015", "H 1.013 -3.318 -1.388", "H 0.594 -1.960 0.718", "H -2.735 -0.070 -0.683", "H -0.408 -0.649 2.131", "H -1.862 -0.595 0.489", "H -2.506 -2.396 -0.470", "H -1.276 -3.343 -0.619", "H 0.771 -4.458 -0.243"]}, "run_times": ["search by a learned potential (OrbMol-v2) plus a model of solvation (27 atoms): 851 s on 32 vCPUs (Intel Xeon).", "convergence of saddles, with the descents to their ends, by B3LYP-D4 in C-PCM water, in PySCF, 5 runs (27 atoms): 735 to 1,226 s each on 8 vCPUs (AMD EPYC, Intel Xeon).", "relaxation of the lowest candidates by B3LYP-D4 in C-PCM water, in PySCF, 5 runs (27 atoms): 561 to 1,165 s each on 8 vCPUs (AMD EPYC, Intel Xeon).", "vibrations by B3LYP-D4 in C-PCM water, in PySCF, 8 runs (27 atoms): 587 to 1,011 s each on 32 vCPUs (AMD EPYC, Intel Xeon).", "search by a learned potential (OrbMol-v2) plus a model of solvation, 3 runs (13 to 14 atoms): 114 to 217 s each on 16 vCPUs (AMD EPYC, Intel Xeon).", "relaxation of the lowest candidates by B3LYP-D4 in C-PCM water, in PySCF, 5 runs (5 to 14 atoms): 22 to 149 s each on 4 vCPUs (AMD EPYC).", "vibrations by B3LYP-D4 in C-PCM water, in PySCF, 2 runs (14 atoms): 175 to 179 s each on 16 vCPUs (AMD EPYC).", "vibrations by B3LYP-D4 in C-PCM water, in PySCF, 3 runs (5 to 13 atoms): 15 to 181 s each on 4 vCPUs (AMD EPYC).", "search by a learned potential (OrbMol-v2) plus a model of solvation, 2 runs (5 atoms): 15 to 72 s each on 4 vCPUs (AMD EPYC).", "def2-TZVPD single points in PySCF, in four functionals in SMD water, and in ωB97M-V also in C-PCM and a vacuum, 13 runs (5 to 27 atoms): 25 to 1,269 s each on 4 vCPUs (AMD EPYC)."]}